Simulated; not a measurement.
{"formula": "TlSmTe2", "space_group": "R-3m", "property": "lattice thermal conductivity", "of": {"temperature_K": 600}, "method": {"name": "the phonons' Boltzmann equation with three-phonon, four-phonon and isotope scattering, and wave-like tunnelling between branches, on forces from r²SCAN+rVV10", "program": "Our DFT code, phono3py 4.13 and FourPhonon 1.3, with our own scripts for the force constants", "known_error": "In our tests near 300 K, some in PBEsol, crystals that were too anharmonic for this method or had imaginary modes came out at 0.3 to 4 times the measured value."}, "notes": ["The crystal is taken as perfectly ordered, and any mixing of its elements on one kind of site, as in a solid solution, would usually lower the conductivity, and greatly if their masses differ widely.", "Wavevectors q are in the reciprocal axes of the conventional cell.", "The vibrations are calculated without spin–orbit coupling, which can shift them with such heavy atoms.", "Our tests of these vibrations against measurement had no crystal with a partly filled 4f shell in the core.", "The remaining notes are on the crystal's structure and ground state.", "Sm is calculated as trivalent, with its 4f electrons held in the core, so their moment and levels are left out. Its PAW file is pslibrary's, regenerated with an added f projector that was set by agreement with VASP.", "Sm's empty 4f level may really lie below the conduction band, and narrow the gap.", "Without spin–orbit coupling, a narrow gap in r²SCAN+rVV10 of a compound of Sb, Te, Hg or Tl can be too wide as well as too narrow.", "With spin–orbit coupling a gap in r²SCAN+rVV10 is usually too narrow, so it needn't be nearer the real one than the gap without.", "The ground state's values with spin–orbit coupling are our DFT code's without it, plus the changes that VASP finds in r²SCAN, since our DFT code can't add it with our PAW files that hold 4f electrons in the core."], "caution": "Some of these results are doubtful; see the notes after them.", "values": {"conductivity_W_per_m_K": null}, "structure": {"cell": {"a": 4.476, "c": 24.247}, "sites": [["Tl", "3a", 0, 0, 0], ["Sm", "3b", 0, 0, 0.5], ["Te", "6c", 0, 0, 0.2401]], "relaxed_in": "r²SCAN+rVV10", "starting_structure": "a calculated one from the Materials Project"}, "ground_state": {"method": "r²SCAN+rVV10", "program": "our DFT code", "energy_above_hull_meV_per_atom": 0, "magnetic_order_without_4f_moments": "none"}, "notes_on_the_results": {"notes": ["The conductivity isn't settled, since in displacements as large as thermal motion's at 600 K the cubic forces are 32.1% of the harmonic ones, and we trust force constants of the lattice at rest only up to 30%. The fitted force constants give no imaginary phonon.", "Its phonons' widths are on average 8.1% of their frequencies, where we trust this perturbation theory only up to 8%. The solution itself came to 0.63 W/(m K), as a mean over directions. That and the figures below may be far off, and count as no values. In our tests, crystals that were too anharmonic mostly came out at 0.4 to 0.9 times their measured conductivities, but CuI at 4 times. The force constants were fitted to the forces in 108 randomly displaced supercells, with Born charges found by perturbation theory in our DFT code with r²SCAN.", "By direction, the solution came to 0.66 W/(m K) in the plane of a and b, and 0.57 along c.", "The heat capacity is 1.18 MJ/(m³ K). In displacements as large as classical thermal motion's, the cubic forces are 32% of the harmonic ones. The strongest bonds set that figure, which says little of a loosely held atom. Over all the modes, most of which carry little heat, the phonons' widths are on average 8.1% of their frequencies. Four-phonon collisions make 26% of the scattering of those that carry the heat.", "Half of the heat is carried by phonons below 27 cm⁻¹, and nine tenths below 95, in a spectrum that reaches 161. Half is carried by free paths of over 8.0 nm, in modes that hold 1.7% of the heat capacity. Half is carried by phonons that are faster than 1.5 km/s, and half by those that live longer than 5.0 ps. These medians follow whichever modes still carry the heat, so more scattering can raise them.", "By frequency, in steps of 20 cm⁻¹ from zero, the shares of the heat are 35, 40, 7, 8, 1, 3 and 6%, with 1% above 140. By branch, counted from the lowest at each wavevector, the first 6 carry 36, 25, 16, 3, 6 and 5%, and the other 6 together 10%.", "These are the 8 modes with the largest shares of the heat on this mesh of 3,969 wavevectors, each with its number of equivalent wavevectors, its frequency, speed and lifetime, and their joint share: branch 2 at q = (1/21, 0, 1/3), ×6, 10 cm⁻¹, 1.8 km/s, 78 ps, 3.5%; branch 3 at q = (1/21, 0, 0), ×6, 12 cm⁻¹, 3.2 km/s, 24 ps, 3.4%; branch 1 at q = (0, 1/21, 1/3), ×6, 9 cm⁻¹, 1.6 km/s, 100 ps, 3.4%; branch 1 at q = (1/21, 0, 0), ×6, 7 cm⁻¹, 2.0 km/s, 40 ps, 2.3%; branch 3 at q = (0, 0, 1/3), ×2, 13 cm⁻¹, 2.8 km/s, 48 ps, 2.3%; branch 1 at q = (1/21, 0, 1/3), ×6, 9 cm⁻¹, 1.5 km/s, 58 ps, 1.8%; branch 2 at q = (1/21, 0, 0), ×6, 7 cm⁻¹, 2.1 km/s, 26 ps, 1.7%; branch 2 at q = (1/21, 1/21, 1/3), ×12, 14 cm⁻¹, 2.0 km/s, 18 ps, 1.6%. The modes nearest Γ also stand for the longer waves that the mesh misses, so their shares, and those of the lowest frequencies, depend on the mesh. The four-phonon rates are sampled at random, so the lifetime and share of a mode that is scattered mostly that way can be far off.", "It would be 36% higher without four-phonon scattering, the same with one isotope of each element, and 1% lower by relaxation times, which treat every collision as resisting the flow. Tunnelling between modes gives 17% of it, or 0.11 W/(m K), which is left out of the shares of the heat above. Our own correction for the longest sound waves, which phono3py's mesh samples poorly, gives 7% of the conductivity. In grains of 100 nm, whose walls scatter every phonon, it is 0.54 W/(m K), or 86% as much. That includes 0.11 W/(m K) of tunnelling, which was calculated again with the walls' scattering added to the modes' widths. Of the heat in those grains, tunnelling aside, half is carried below 30 cm⁻¹ and nine tenths below 110, and the lowest three branches carry 72%. With tunnelling, the conductivity within such a grain is 0.58 W/(m K) along a, 0.58 along b and 0.45 along c. Tunnelling isn't calculated again for the mean values without four-phonon scattering and with one isotope of each element, but is held at 0.11 W/(m K).", "By the fitted force constants, the lowest optical mode at Γ is 45 cm⁻¹, moving the atoms mostly perpendicular to c, with 66% of its kinetic energy on Tl, 18% on Sm and 16% on Te; and the lowest mode of the waves that double the cell, at q = (0, 1/2, 1), is 31 cm⁻¹, with 65% of its kinetic energy on Tl, 21% on Te and 13% on Sm. Under 40 cm⁻¹ the fit can be off by tens of cm⁻¹, and can hide a weak instability. A mode can be low because its atoms are heavy, so these shares needn't show which atom is held most loosely.", "At 600 K its phonons are strongly damped. Heat then also shifts their frequencies, which is left out, and can change the value by a third or more. The 4f levels of Sm, which scatter phonons and hold heat in a real crystal, are left out.", "A separate calculation of its harmonic spectrum, by frozen waves, found no imaginary mode at its own wavevectors.", "The remaining notes are on the crystal's structure and ground state.", "The ground state's band edges weren't searched for again with spin–orbit coupling, so its gap with that may be too wide."]}, "run_times": {"this_property": ["Drawing of randomly displaced supercells: 1 s on 4 vCPUs (Intel Xeon).", "Our DFT code, r²SCAN+rVV10 single point, 58 runs: from 10 s (32 atoms, 6 k-points) to 26 s (32 atoms, 18 k-points) on 16 vCPUs (AMD EPYC), summing to 14 min.", "Our DFT code, r²SCAN+rVV10 single point, 54 runs: from 8 s (16 atoms, 2×2×2 k-mesh) to 17 s (24 atoms, 2×2×2 k-mesh) on 4 vCPUs (AMD EPYC), summing to 11 min.", "Our DFT code, r²SCAN DFPT permittivity and Born charges with their ground state (4 atoms, 196 k-points, 256-point k-mesh for the field's response in a reduced basis, 2,160-point k-mesh for the sum of the electric susceptibility): 2.7 min on 4 vCPUs (AMD EPYC).", "phono3py and FourPhonon, phonon Boltzmann transport with three-phonon scattering and randomly sampled four-phonon processes, after a fit of force constants to given forces (4 atoms, 3,969 three-phonon q-points): 3.0 min on 16 vCPUs (AMD EPYC).", "Together these used 5.4 vCPU-hours."]}}